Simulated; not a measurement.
{"formula": "BaCaMgSbP", "space_group": "Cmc2_1", "property": "point defect", "of": {"defect": "O on Sb's site"}, "method": {"name": "r²SCAN+rVV10 supercell at one k-point, searched from several starting structures in PBEsol, corrected for its size, and set against HSE06's band edges", "program": "VASP 6.6.1, with our DFT code for the band edges and the permittivity, and pydefect 0.10.1 for the correction"}, "notes": ["Charges from +1 to −1 were calculated, in a supercell of 50 atoms whose images lie 11.8 Å apart. There, at one mean-value k-point, away from Γ, VASP relaxed ten defect structures with PBEsol, and then, with r²SCAN+rVV10, the best at each charge that the defect held. A relaxation stops, often at its first step in the second functional, once it is predicted to gain under 4 meV more in the first or 8 meV in the second, and that gain is counted. One that runs out of steps may have up to 50 meV left. The size correction (after Kumagai and Oba) uses a static permittivity of 13.8 to 16.6 by axis.", "O₂ is taken as no richer than at 1000 K and 1 bar, and all else is at 0 K.", "The remaining notes are on the crystal's structure and ground state.", "Without spin–orbit coupling, a narrow gap in r²SCAN+rVV10 of a compound of Sb, Te, Hg or Tl can be too wide as well as too narrow."], "caution": "Some of these results are doubtful; see the notes after them.", "structure": {"cell": {"a": 4.514, "b": 17.364, "c": 7.668}, "sites": [["Ba", "4a", 0, 0.2166, 0], ["Ca", "4a", 0, 0.0333, 0.3654], ["Mg", "4a", 0, 0.4073, 0.1951], ["Sb", "4a", 0, 0.4344, 0.5741], ["P", "4a", 0, 0.1574, 0.6087]], "relaxed_in": "r²SCAN+rVV10", "starting_structure": "a calculated one from the Open Quantum Materials Database"}, "values": {"host_band_gap_eV": 1.3, "stable_charges": [1, 0], "transition_levels": [{"charges": "+1/0", "above_valence_band_eV": 1.2, "below_conduction_band_eV": 0.1}], "formation_energy_with_fermi_level_at_valence_band_top_eV": {"+1": 1.61, "0": 2.81, "-1": 4.72}, "formation_energy_with_fermi_level_in_mid_gap_eV": 2.26, "growth_for_these_energies": {"favours_the_defect": "most", "chemical_potentials_from_elements_at_0_K_eV": {"O": -6.31, "Sb": -2.26}, "in_equilibrium_with": ["the phases into which the crystal would decompose, in its place", "solid BaCaMgP₂ from OQMD", "solid BaCaMgSb₂ (structure by analogy)", "solid Ba₂Mg₁₇ from the Materials Project", "solid Ba₅Sb₃ from the Materials Project", "solid CaMg₂P₂ (structure by analogy)", "solid Ba₂Ca₂Sb₂O from OQMD"]}, "unpaired_electrons": {"+1": 0, "0": 1}}, "ground_state": {"method": "r²SCAN+rVV10", "program": "our DFT code", "energy_above_hull_meV_per_atom": 21, "magnetic_order": "none"}, "notes_on_the_results": {"notes": ["Aligned by the mean electrostatic potential, HSE06's valence-band top lies 0.21 eV below r²SCAN+rVV10's, and its conduction-band bottom 0.09 eV above r²SCAN+rVV10's, whose gap is 1.00 eV with the supercell's settings. These values leave out spin–orbit coupling, which narrows the ground state's gap by 0.08 eV. Unless it is said below, a deep level stays put while those edges move, so its depth changes by that edge's shift.", "At a charge of +1, it has 2 Mg at 2.07 to 2.11 Å and 2 Ca at 2.36 Å, where Sb had 2 Mg at 2.90 to 2.94 Å, 4 Ca at 3.22 to 3.26 Å and 2 Ba at 3.51 Å (of which 2 Ba are now 4.31 Å away and 2 Ca are now 3.99 to 4.03 Å away), and lies 1.3 Å off the site. At a charge of 0, with one unpaired electron and 71% of the atoms' spin on one O, three Ba and two Ca, it has 2 Mg at 2.05 to 2.10 Å and 2 Ca at 2.31 Å, where Sb had 2 Mg at 2.90 to 2.94 Å, 4 Ca at 3.22 to 3.26 Å and 2 Ba at 3.51 Å (of which 2 Ba are now 4.35 to 4.39 Å away and 2 Ca are now 4.02 to 4.07 Å away), and lies 1.5 Å off the site.", "These energies put the crystal 21 meV per atom above its competing phases of other formulas, which is within the functional's error, so it is taken as level with them, which narrows the chemical potentials' range or fixes them.", "At a charge of −1, where it isn't stable, the last carriers may be the band's own, which only so small a cell holds near the defect. Only the nearest neighbours are listed, so longer bonds may be left out."], "on_the_method": {"known_error": "Twenty donors' levels were 0.15 eV from measured ones on average, but the seven deeper than 0.1 eV were 0.4 off and the worst 1.4; formation energies were 0.5 eV off for Schottky and Frenkel pairs, nearly all in halides, and a like calculation of neutral oxygen vacancies was 0.8 eV off."}}, "run_times": {"this_property": ["Our DFT code, r²SCAN single point, 2 runs (10 atoms): 9 s (36 k-points) and 18 s (160 k-points) on 4 vCPUs (AMD EPYC).", "Our DFT code, r²SCAN single point with band energies, 2 runs (10 atoms, 36 k-points): 15 s (bands at 17 k-points) and 26 s (bands at 62 k-points) on 4 vCPUs (AMD EPYC).", "Our DFT code, HSE06 single point with band energies (10 atoms, 48 k-points, bands at 1 k-point): 1.9 min on 16 vCPUs (Intel Xeon).", "Our DFT code, r²SCAN single point with band energies (10 atoms, 80 k-points, bands at 4 k-points): 23 s on 4 vCPUs (Intel Xeon).", "Our DFT code, r²SCAN DFPT Γ-point phonons, permittivity and Born charges with their ground state (10 atoms, 80 k-points, 270-point k-mesh for the density and further k-points of its own for the field's response): 2.5 min on 16 vCPUs (Intel Xeon).", "pydefect, finite-size charge corrections, 10 runs: 1 to 3 s each on 4 vCPUs (AMD EPYC), summing to 21 s.", "Its runs, timed or not, include those on the perfect crystal, and any on an element, but not those behind its hull of competing phases."]}}